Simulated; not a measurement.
{"formula": "Rb3TlO2", "space_group": "Pmmn", "property": "Bader charges", "method": {"name": "r²SCAN+rVV10, with Bader's analysis of the density", "program": "our DFT code", "known_error": "In our tests on over 100 crystals, our DFT code's and VASP's mean charges of an element differed by 0.01 e in the median, and by about 0.3 e at most, in perchlorates, where our DFT code's match a calculation with all the electrons."}, "notes": ["A Bader charge is not an oxidation state: in a salt it's usually smaller, and in an alloy it also counts how the atoms share the space.", "Our own script averages the atoms' charges, and gives any maximum of the density on a bond between two like atoms of a non-metal or metalloid to those atoms.", "The values leave out spin–orbit coupling.", "The remaining notes are on the crystal's structure and ground state.", "The gap in r²SCAN+rVV10 is typically 20 to 30% too narrow, by our tests."], "values": {"mean_charges_e": {"Rb": 0.78, "Tl": 0.31, "O": -1.32}, "mean_basin_volumes_Å3": {"Rb": 28.5, "Tl": 39.7, "O": 18.4}}, "structure": {"origin_choice": 2, "cell": {"a": 4.143, "b": 12.452, "c": 6.271}, "sites": [["Rb", "2a", 0.25, 0.25, 0.0671], ["Rb", "4e", 0.25, 0.5101, 0.7573], ["Tl", "2b", 0.25, 0.75, 0.3799], ["O", "4e", 0.25, 0.6207, 0.1406]], "relaxed_in": "r²SCAN+rVV10", "starting_structure": "a calculated one from the Alexandria database"}, "ground_state": {"method": "r²SCAN+rVV10", "program": "our DFT code", "energy_above_hull_meV_per_atom": 0, "magnetic_order": "none"}, "notes_on_the_results": {"notes": ["The remaining notes are on the crystal's structure and ground state.", "The crystal's relaxation began in space group P-1 with 12 atoms in the primitive cell, and ended within 0.03 Å of the higher symmetry of space group Pmmn."]}, "run_times": {"this_property": ["Our DFT code, r²SCAN+rVV10 single point with Bader charges (12 atoms, 120 k-points): 16 s on 16 vCPUs (Intel Xeon)."]}}